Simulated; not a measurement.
{"formula": "Zr2Ir2SbAs", "space_group": "Pm", "property": "spin–orbit splittings at the band edges", "method": {"name": "r²SCAN with spin–orbit coupling", "program": "dft", "known_error": "In our tests on 11 semiconductors with no atom heavier than tellurium, r²SCAN's split-off energies were typically 5% under the measured ones (in Carrier and Wei, arXiv:cond-mat/0403409), while its gaps are usually too narrow, and its spin splittings have had only one test against measurement (Sakano et al., arXiv:1205.3005)."}, "notes": ["The bands, and so the gap, were made self-consistent with spin–orbit coupling, with no atom moved.", "The remaining notes are on the crystal's structure and ground state.", "With spin–orbit coupling a gap in r²SCAN is usually too narrow, so it needn't be nearer the real one than the gap without."], "caution": "The crystal's structure or ground state is in some doubt; see the notes after the results.", "structure": {"cell": {"a": 10.792, "b": 4.408, "c": 10.792, "beta": 109.49}, "sites": [["Zr", "1a", 0, 0, 0], ["Zr", "1a", 0.2422, 0, 0.7452], ["Zr", "1a", 0.4895, 0, 0.4944], ["Zr", "1a", 0.7377, 0, 0.2504], ["Zr", "1b", 0.1228, 0.5, 0.3727], ["Zr", "1b", 0.3662, 0.5, 0.1248], ["Zr", "1b", 0.6126, 0.5, 0.8677], ["Zr", "1b", 0.8681, 0.5, 0.6249], ["Ir", "1a", 0.2448, 0, 0.4961], ["Ir", "1a", 0.4899, 0, 0.2494], ["Ir", "1a", 0.7418, 0, 0.9972], ["Ir", "1a", 0.9963, 0, 0.7514], ["Ir", "1b", 0.122, 0.5, 0.1243], ["Ir", "1b", 0.363, 0.5, 0.8688], ["Ir", "1b", 0.6135, 0.5, 0.6179], ["Ir", "1b", 0.864, 0.5, 0.3739], ["Sb", "1a", 0.4904, 0, 0.9969], ["Sb", "1a", 0.7422, 0, 0.7473], ["Sb", "1a", 0.9925, 0, 0.4972], ["Sb", "1b", 0.867, 0.5, 0.1228], ["As", "1a", 0.2443, 0, 0.2484], ["As", "1b", 0.1196, 0.5, 0.8727], ["As", "1b", 0.3671, 0.5, 0.6207], ["As", "1b", 0.6158, 0.5, 0.3738]], "relaxed_in": "r²SCAN", "starting_structure": "a calculated one from the Open Quantum Materials Database"}, "values": {"r²SCAN_gap_without_the_coupling_eV": 1.07, "r²SCAN_gap_with_the_coupling_eV": 0.89, "valence_top_at": "Γ", "conduction_bottom_at": "Γ", "valence_spin_splitting_meV": 0, "valence_spin_splitting_coefficient_α_eV_Å": 0.08, "conduction_spin_splitting_meV": 0, "conduction_spin_splitting_coefficient_α_eV_Å": 0.09}, "ground_state": {"method": "r²SCAN", "program": "dft", "energy_above_hull_meV_per_atom": 16, "magnetic_order": "none"}, "notes_on_the_results": {"notes": ["Without the coupling, the valence edge at Γ has three levels within 12 meV. With it, the second pair of levels there lies 6.9 meV lower than the first, and the third 572 meV lower. The closest fit to one threefold level has a split-off energy of 568 meV. That doesn't count as a value, since without the coupling another level lies 451 meV lower, and the coupling here may be strong enough to mingle the two.", "Without the coupling, the conduction edge isn't a threefold level that lies clear of the other bands, so it gets no split-off energy.", "Spins at the valence edge: the band's two branches lie within 1 meV of each other. Near Γ they part by 2αk, with a linear coefficient α of 0.08 eV Å roughly along [3 0 −2], 0.05 along [0 1 0], and next to nothing at right angles to both. The spins circle round the point at right angles to k, in Rashba's pattern. Their component along any one axis makes up at most 66% of their squared length, with each direction of k weighted by its splitting squared. Rashba's pattern makes up 97% of the spins' squared length, with the same weights.", "Spins at the conduction edge: the band's two branches lie within 1 meV of each other. Near Γ they part by 2αk, with a linear coefficient α of 0.09 eV Å along [0 1 0], 0.05 roughly along [2 0 −3], and next to nothing at right angles to both. The spins circle round the point at right angles to k, in Rashba's pattern. Their component along any one axis makes up at most 72% of their squared length, with each direction of k weighted by its splitting squared. Rashba's pattern makes up 95% of the spins' squared length, with the same weights.", "The remaining notes are on the crystal's structure and ground state.", "The ground state's band edges weren't searched for again with spin–orbit coupling, so its gap with that may be too wide.", "Without spin–orbit coupling, a narrow gap in r²SCAN of a compound of Sb, Te, Hg or Tl can be too wide as well as too narrow."]}, "run_times": {"this_property": ["r²SCAN+SOC single point with band energies (24 atoms, 24 k-points, with a search for the band edges over many further k-points): 3.4 min on 16 vCPUs (AMD EPYC)."]}}